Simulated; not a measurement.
{"formula": "Mo2As3P", "space_group": "Cm", "property": "electric field gradients and quadrupole couplings", "method": {"name": "r²SCAN", "program": "dft", "known_error": "In our tests on 74 crystals, 83 quadrupole couplings of various elements lay typically 10% from the measured ones, and within 25% four times in five, though small ones can be far off."}, "notes": ["The gradients are for atoms at rest. Vzz is the tensor's principal value of largest size. A coupling is the size of eQVzz/h, for the isotope's tabulated quadrupole moment Q (Stone, IAEA, INDC(NDS)-0833, 2021). A site's number counts its element's sites in the structure's order."], "caution": "Some of these results are doubtful; see the notes after them.", "values": {"sites": {"Mo1": {"Vzz_1e21_V_per_m2": 5.65, "asymmetry": 0.68, "isotope": "95Mo", "quadrupole_coupling_size_MHz": 3.01, "highest_NQR_line_MHz": 0.839}, "Mo2": {"Vzz_1e21_V_per_m2": 6.5, "asymmetry": 0.67, "isotope": "95Mo", "quadrupole_coupling_size_MHz": 3.46, "highest_NQR_line_MHz": 0.967}, "As1": {"Vzz_1e21_V_per_m2": -16.1, "asymmetry": 0.47, "Vzz_axis": "at 81° to its shortest bond (to P)", "isotope": "75As", "quadrupole_coupling_size_MHz": 121, "highest_NQR_line_MHz": 62.6}, "As2": {"Vzz_1e21_V_per_m2": -5.95, "asymmetry": 0.46, "Vzz_axis": "towards a neighbouring Mo", "isotope": "75As", "quadrupole_coupling_size_MHz": 44.7, "highest_NQR_line_MHz": 23.1}, "As3": {"Vzz_1e21_V_per_m2": -6.77, "asymmetry": 0.3, "Vzz_axis": "towards a neighbouring Mo", "isotope": "75As", "quadrupole_coupling_size_MHz": 50.9, "highest_NQR_line_MHz": 25.8}, "P": {"Vzz_1e21_V_per_m2": -6.69, "asymmetry": 0.94}}}, "structure": {"cell": {"a": 8.931, "b": 3.292, "c": 7.675, "beta": 119.76}, "sites": [["Mo", "2a", 0, 0, 0], ["Mo", "2a", 0.3173, 0, 0.417], ["As", "2a", 0.0281, 0, 0.6832], ["As", "2a", 0.5628, 0, 0.3165], ["As", "2a", 0.7567, 0, 0.1045], ["P", "2a", 0.3127, 0, 0.7395]], "relaxed_in": "r²SCAN", "starting_structure": "a calculated one from the Materials Project"}, "ground_state": {"method": "r²SCAN", "program": "dft", "energy_above_hull_meV_per_atom": 39, "magnetic_order": "none"}, "notes_on_the_results": {"notes": ["By Löwdin's projections, As1's p orbital along the axis of Vzz holds 1.25 electrons, and the two across it 1.03 each on average; As2's p orbital along the axis of Vzz holds 1.17 electrons, and the two across it 1.11 each on average; As3's p orbital along the axis of Vzz holds 1.18 electrons, and the two across it 1.10 each on average. These counts move charge from anions to cations, so they compare only between sites with like neighbours, and to about 0.03 electron. In our tests such counts followed large changes of a gradient, but not always those of about 10%.", "At Mo1, Mo2 and P, a coarser mesh of k-points may change the gradient by up to a quarter, or by 0.04 × 10²¹ V/m² where it is small.", "Where the asymmetry is near 1, Vzz's sign and axis say little."]}, "run_times": {"this_property": ["r²SCAN single point with electric field gradients, 2 runs (6 atoms): 21 s (1,920 k-points) and 23 s (4,320 k-points) on 16 vCPUs (AMD EPYC).", "r²SCAN single point (6 atoms, 960 k-points): 48 s on 4 vCPUs (AMD EPYC).", "Together these used 15 vCPU-minutes."]}}